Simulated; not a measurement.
{"formula": "Y3RuO7", "space_group": "C222_1", "property": "phonon spectrum", "method": {"name": "harmonic phonons by finite displacements in r²SCAN", "program": "The DFT code for the forces and phonopy 4.13 for the interpolation, with our own scripts for the force constants and sums", "known_error": "In our tests of r²SCAN on magnetic insulators, mostly with a U, the highest optical frequency at Γ, without any longitudinal shift, was typically 1% from the measured one and at worst 35% (17 crystals), and the entropy, which lacks the spins' part, up to 22% too low (4)."}, "notes": ["The force constants are from frozen waves at 6 distinct wavevectors, on a superlattice that is at least 12 Å across.", "The LO–TO splitting is from Born charges and ε∞ found by perturbation theory with PBEsol+U, on the crystal as relaxed in PBEsol+U, with a U of 3.5 eV on Ru, so the longitudinal modes and the highest frequency are less sure than the rest.", "The sums over the modes are given whether or not the crystal survives to each temperature, and leave out anharmonicity, thermal expansion and the spins' part.", "An instability between the calculated wavevectors could be missed, as could a weak one to a uniform strain.", "The Debye temperature is that of a Debye spectrum with the same mean frequency, and can lie far from the usual one, which rests on the sound waves.", "The dispersion's lines are in the reciprocal axes of the conventional cell, and run from Γ up to the wave that doubles the primitive cell. A point with * is interpolated, which is least sure for the lowest branches, and can make a real mode imaginary. At ζ = 0 the longitudinal modes have their shift for that direction.", "Wavevectors q are in the reciprocal axes of the conventional cell. After ≡ comes the shortest equivalent one.", "The remaining notes are on the crystal's structure and ground state.", "r²SCAN can choose the wrong magnetic order, or give one to a crystal that really has none."], "caution": "The crystal's structure or ground state is in some doubt; see the notes after the results.", "values": {"has_imaginary_modes": false, "highest_frequency_cm-1": 778, "optical_frequencies_at_gamma_cm-1": [71, 77, 98, 106, 121, 127, 143, 151, 152, 165, 169, 171, 179, 179, 194, 199, 214, 229, 234, 238, 240, 240, 242, 250, 280, 295, 296, 305, 319, 323, 323, 337, 341, 346, 350, 361, 362, 375, 376, 386, 394, 395, 406, 410, 427, 435, 451, 476, 483, 486, 490, 508, 517, 542, 549, 577, 609, 611, 626, 639, 668, 719, 778], "frequencies_at_zone_boundary_cm-1": {"q = (1, 0, 0) ≡ (0, 1, 0)": [31, 75, 85, 114, 116, 119, 123, 126, 130, 132, 132, 141, 142, 149, 169, 173, 182, 182, 195, 196, 216, 220, 236, 249, 252, 262, 273, 284, 288, 295, 295, 309, 309, 317, 332, 356, 358, 363, 371, 374, 376, 377, 393, 401, 405, 412, 415, 427, 441, 454, 479, 487, 494, 508, 514, 557, 560, 578, 605, 611, 618, 639, 705, 711, 713, 775], "q = (1/2, 1/2, 0)": [58, 61, 84, 90, 92, 103, 107, 127, 141, 145, 151, 152, 157, 160, 165, 169, 183, 197, 204, 209, 219, 224, 235, 246, 249, 272, 276, 286, 294, 298, 303, 314, 315, 328, 329, 345, 354, 356, 358, 367, 374, 378, 386, 391, 395, 413, 420, 437, 440, 453, 457, 478, 489, 510, 527, 555, 557, 580, 603, 607, 629, 630, 657, 717, 723, 777], "q = (1/2, 1/2, 1/2)": [64, 64, 86, 86, 115, 115, 125, 125, 130, 130, 159, 159, 165, 165, 176, 176, 198, 198, 213, 213, 227, 227, 232, 232, 242, 242, 277, 277, 288, 288, 311, 311, 319, 319, 339, 339, 346, 346, 371, 371, 383, 383, 396, 396, 408, 408, 425, 425, 440, 440, 474, 474, 488, 488, 536, 536, 577, 577, 598, 598, 651, 651, 676, 676, 762, 762], "q = (1, 0, 1/2) ≡ (0, 1, 1/2)": [67, 67, 97, 97, 118, 118, 125, 125, 135, 135, 142, 142, 162, 162, 165, 165, 180, 180, 208, 208, 229, 229, 240, 240, 260, 260, 265, 265, 272, 272, 307, 307, 328, 328, 332, 332, 358, 358, 374, 374, 379, 379, 407, 407, 413, 413, 428, 428, 447, 447, 460, 460, 504, 504, 537, 537, 570, 570, 611, 611, 656, 656, 676, 676, 762, 762], "q = (0, 0, 1/2)": [70, 70, 91, 91, 93, 93, 109, 109, 152, 152, 155, 155, 156, 156, 184, 184, 195, 195, 202, 202, 218, 218, 226, 226, 250, 250, 270, 270, 276, 276, 319, 319, 338, 338, 342, 342, 358, 358, 363, 363, 382, 382, 398, 398, 409, 409, 424, 424, 449, 449, 475, 475, 493, 493, 525, 525, 567, 567, 578, 578, 650, 650, 664, 664, 763, 763]}, "dispersion_cm-1": {"(ζ, 0, 0)": {"ζ = 0": [0, 0, 0, 71, 90, 98, 106, 121, 127, 143, 151, 165, 169, 171, 177, 179, 179, 199, 214, 229, 229, 234, 238, 240, 241, 242, 250, 280, 295, 296, 306, 319, 323, 325, 337, 342, 346, 350, 361, 362, 375, 376, 386, 394, 406, 410, 427, 435, 437, 471, 476, 486, 490, 507, 517, 542, 549, 567, 577, 611, 626, 633, 668, 688, 719, 778], "ζ = 1/2*": [49, 68, 75, 79, 97, 111, 120, 126, 139, 142, 144, 152, 159, 160, 163, 172, 182, 198, 210, 213, 215, 233, 234, 246, 254, 264, 276, 280, 284, 296, 302, 311, 317, 332, 343, 350, 351, 354, 357, 363, 368, 381, 386, 391, 392, 415, 423, 437, 438, 452, 461, 470, 492, 510, 529, 547, 561, 590, 592, 609, 626, 633, 685, 689, 725, 777], "ζ = 1": [31, 75, 85, 114, 116, 119, 123, 126, 130, 132, 132, 141, 142, 149, 169, 173, 182, 182, 195, 196, 216, 220, 236, 249, 252, 262, 273, 284, 288, 295, 295, 309, 309, 317, 332, 356, 358, 363, 371, 374, 376, 377, 393, 401, 405, 412, 415, 427, 441, 454, 479, 487, 494, 508, 514, 557, 560, 578, 605, 611, 618, 639, 705, 711, 713, 775]}, "(0, ζ, 0)": {"ζ = 0": [0, 0, 0, 71, 77, 98, 107, 121, 127, 143, 152, 152, 165, 169, 171, 179, 179, 194, 199, 222, 233, 234, 240, 241, 242, 248, 255, 282, 295, 296, 305, 319, 323, 337, 341, 346, 350, 361, 362, 375, 376, 385, 386, 394, 395, 408, 410, 427, 451, 476, 477, 483, 486, 508, 517, 527, 542, 549, 597, 609, 626, 639, 668, 688, 719, 778], "ζ = 1/2*": [43, 64, 71, 76, 94, 112, 116, 124, 129, 131, 149, 152, 160, 160, 171, 171, 174, 177, 201, 202, 209, 236, 240, 243, 251, 256, 273, 283, 287, 300, 303, 309, 314, 334, 341, 347, 359, 365, 370, 370, 376, 382, 383, 392, 396, 413, 414, 425, 444, 466, 474, 480, 499, 512, 514, 546, 551, 553, 601, 612, 622, 639, 688, 695, 721, 777], "ζ = 1": [31, 75, 85, 114, 116, 119, 123, 126, 130, 132, 132, 141, 142, 149, 169, 173, 182, 182, 195, 196, 216, 220, 236, 249, 252, 262, 273, 284, 288, 295, 295, 309, 309, 317, 332, 356, 358, 363, 371, 374, 376, 377, 393, 401, 405, 412, 415, 427, 441, 454, 479, 487, 494, 508, 514, 557, 560, 578, 605, 611, 618, 639, 705, 711, 713, 775]}, "(0, 0, ζ)": {"ζ = 0": [0, 0, 0, 71, 77, 98, 106, 121, 127, 143, 151, 152, 165, 169, 171, 179, 179, 194, 200, 214, 229, 234, 238, 240, 241, 249, 250, 280, 295, 305, 319, 323, 323, 330, 337, 341, 350, 361, 362, 370, 375, 386, 394, 395, 406, 410, 427, 435, 444, 451, 479, 483, 490, 490, 508, 542, 549, 568, 577, 609, 611, 639, 668, 694, 719, 778], "ζ = 1/4*": [44, 47, 72, 80, 83, 98, 107, 119, 131, 138, 150, 154, 163, 164, 180, 184, 191, 195, 204, 208, 212, 227, 232, 243, 245, 249, 256, 268, 293, 299, 305, 322, 332, 335, 347, 347, 349, 356, 361, 372, 374, 381, 394, 395, 409, 416, 425, 425, 446, 452, 476, 477, 490, 496, 511, 537, 555, 571, 575, 591, 631, 647, 663, 682, 737, 776], "ζ = 1/2": [70, 70, 91, 91, 93, 93, 109, 109, 152, 152, 155, 155, 156, 156, 184, 184, 195, 195, 202, 202, 218, 218, 226, 226, 250, 250, 270, 270, 276, 276, 319, 319, 338, 338, 342, 342, 358, 358, 363, 363, 382, 382, 398, 398, 409, 409, 424, 424, 449, 449, 475, 475, 493, 493, 525, 525, 567, 567, 578, 578, 650, 650, 664, 664, 763, 763]}}, "density_of_states": {"bin_width_cm-1": 40, "percent_of_modes": [0, 4, 6, 9, 8, 7, 7, 7, 8, 10, 6, 5, 4, 3, 4, 3, 3, 2, 1, 2]}, "mean_frequency_cm-1": 338, "mean_frequency_by_element_cm-1": {"Y": 180, "Ru": 262, "O": 417}, "debye_temperature_of_the_mean_frequency_K": 649, "widest_gap_cm-1": 0, "zero_point_energy_meV_per_atom": 62.9, "vibrational_free_energy_meV_per_atom": {"50 K": 63, "100 K": 61, "200 K": 52, "298 K": 35, "600 K": -53, "1000 K": -227}, "vibrational_entropy_J_per_K_mol_atoms": {"50 K": 1.2, "100 K": 4.8, "200 K": 13.0, "298 K": 20.0, "600 K": 35.2, "1000 K": 47.5}, "isochoric_heat_capacity_J_per_K_mol_atoms": {"50 K": 2.8, "100 K": 8.0, "200 K": 15.7, "298 K": 19.6, "600 K": 23.3, "1000 K": 24.3}, "isochoric_specific_heat_at_298_K_J_per_g_K": 0.449, "mean_on_site_force_constant_N_per_m": {"Y": 212, "Ru": 541, "O": 189}, "rms_displacement_along_one_axis_at_298_K_Å": {"Y": 0.073, "Ru": 0.055, "O": 0.087}, "rms_displacement_along_one_axis_at_0_K_Å": {"Y": 0.037, "Ru": 0.03, "O": 0.057}, "rms_displacement_by_axis_at_298_K_Å": {"Y": {"a": 0.084, "b": 0.07, "c": 0.064}, "Ru": {"a": 0.06, "b": 0.053, "c": 0.051}, "O": {"a": 0.099, "b": 0.085, "c": 0.076}}}, "structure": {"cell": {"a": 7.414, "b": 10.412, "c": 7.361}, "sites": [["Y", "4a", 0.0211, 0, 0], ["Y", "8c", 0.2329, 0.2682, 0.7542], ["Ru", "4a", 0.5002, 0, 0], ["O", "4b", 0, 0.1301, 0.25], ["O", "4b", 0, 0.5664, 0.25], ["O", "4b", 0, 0.8622, 0.25], ["O", "8c", 0.1871, 0.3752, 0.0341], ["O", "8c", 0.2, 0.3773, 0.4739]], "relaxed_in": "r²SCAN", "starting_structure": "a calculated one from the Alexandria database"}, "ground_state": {"method": "r²SCAN", "program": "dft", "energy_above_hull_meV_per_atom": 0, "magnetic_order": "antiferromagnetic"}, "notes_on_the_results": {"notes": ["The optical frequencies at Γ are without the shift of the longitudinal modes, which takes none above the highest.", "The zone's boundary is listed only where a wave doubles the cell. The softest mode there has 59% of its kinetic energy on O and 40% on Y. O moves furthest.", "The spectrum has no gap wider than 6 cm⁻¹.", "The forces are those of its calculated antiferromagnetic order at 0 K.", "The remaining notes are on the crystal's structure and ground state.", "Without a U, the gap in r²SCAN of a compound with moments on an open d shell can be several times too narrow.", "The ground state leaves out spin–orbit coupling, which is strong on Ru, and can change or remove the moments, and with them the order and any gap."]}, "run_times": {"this_property": ["r²SCAN single point, 72 runs (spin-polarised): from 21 s (22 atoms, 128 k-points) to 3.1 min (44 atoms, 64 k-points) on 16 vCPUs, summing to 99 min.", "r²SCAN single point, 63 runs (spin-polarised): from 72 s (22 atoms, 128 k-points) to 24 min (44 atoms, 64 k-points) on 4 vCPUs, summing to 4.8 h.", "r²SCAN single point, 23 runs (spin-polarised): from 4 s (22 atoms, 128 k-points) to 6 s (44 atoms, 64 k-points) on one H100 GPU, summing to 2.0 min.", "PBEsol+U single point (22 atoms, 36 k-points, spin-polarised): 19 s on 4 vCPUs (AMD EPYC 9R45).", "PBEsol+U relaxation, 3 runs (22 atoms, spin-polarised): from 11 s (36 k-points, 4 steps) to 18 s (144 k-points, 2 steps) on 16 vCPUs (AMD EPYC), summing to 41 s.", "PBEsol+U single point with band energies, 2 runs (22 atoms, 144 k-points, spin-polarised): 25 s (bands at 74 k-points) and 35 s (bands at 32 k-points) on 16 vCPUs.", "PBEsol+U DFPT permittivity and Born charges with their ground state (22 atoms, 72 k-points, 288-point k-mesh for the field's response in a reduced basis, spin-polarised): 3.5 min on one H100 GPU.", "phonopy, phonon spectrum and thermal properties from given force constants (22 atoms): 6 s on 4 vCPUs (AMD EPYC).", "phonopy, phonon density of states from given force constants (22 atoms): 2 s on 4 vCPUs (AMD EPYC).", "phonopy, phonon dispersion from given force constants (22 atoms): 2 s on 4 vCPUs (AMD EPYC).", "Together these used 46 vCPU-hours and 5.5 min of an H100."]}}